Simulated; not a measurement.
{"title": "Dissociative adsorption, on bare monoclinic ZrO₂(-111): SiH₃(NiPr₂) dissociates at its bond to NiPr₂", "sort": "dissociative adsorption", "process": "Steps of this sort occur in chemical vapour and atomic layer deposition. These molecules and this surface are one of many combinations that were calculated for comparison, and need not be a working process.", "equation": "SiH₃(NiPr₂) → SiH₃* + NiPr₂*", "notation": "A star marks what is bound to the surface. NiPr₂ is diisopropylamido.", "surface": "bare monoclinic ZrO₂(-111)", "molecules": ["SiH₃(NiPr₂), (diisopropylamino)silane (DIPAS)"], "series": [{"series": "on several surfaces: SiH₃(NiPr₂) dissociates at its bond to NiPr₂", "what_changes": "the surface", "here": "bare monoclinic ZrO₂(-111)"}], "method": {"slab": "The slab was cut from the bulk crystal, with 3 trilayers, of which the lowest is held. Its back is bare and relaxed. The cell has r²SCAN+rVV10's own lattice constants. For this record DFT relaxed all but the 36 held atoms of the slab's 108 (Zr₃₆O₇₂), in a periodic cell of 11.97 by 12.18 Å at 114° (1.33 nm²) that is 27.5 Å high. Any DFT that went into making the slab beforehand, as for its lattice constants, was done in our DFT code, another plane-wave PAW code.", "dft": "Plane-wave PAW DFT in VASP 6.6.1, with a cutoff of 500 eV, the Γ point alone, Gaussian smearing of 0.01 eV and a dipole correction. Each gas is one molecule in a box, at the same cutoff. The PAW datasets are VASP's C_GW_new, H_GW, N_GW_new, O_GW_new, Si and Zr_sv_GW, whose projectors are applied in real space on slabs. Structures were converged on r²SCAN+rVV10's own forces, to 0.03 eV/Å unless a doubt says otherwise, by our optimiser, in which a learned potential only chooses the next point. Each energy is then a single point from a fresh start, with its total moment held at a whole number. Where a closed shell on a slab had orbitals that polarise easily, or a narrow gap, a start with opposed moments was tried too, and a triplet if that won, if the gap was narrow or, in r²SCAN+rVV10, if one atom had filled and empty levels close together. A molecule with a small gap was tried at other total moments. Other methods began from r²SCAN+rVV10's moments, and on a slab kept an open shell's total. The lowest state is given, and that search can miss a lower one. The values in HSE06-D3(BJ), rev-vdW-DF2 and RPBE are such single points on r²SCAN+rVV10's structures, and not those methods' own minima or saddles. RPBE has no dispersion term, so can put a state that dispersion binds, as it does a large adsorbed molecule, far too high. Short launches in RPBE start each run, seed its spins, and print the charges of r²SCAN+rVV10's orbitals, which they then hold still. Their energies and forces, of which VASP can warn, aren't used.", "search": "Paths were searched with the potential PET-MAD (PET-MAD-S 1.6, learned from r²SCAN without spin), with D3(BJ) added. From 8 choices of reacting atoms it relaxed 217 poses with the bonds half made, tried to climb from 39 of them to saddles, and drove the bonds from 20 other starts, and found 10 paths, repeats included. The choices were of these sorts: with the molecule's Si brought to an O atom bonded to two Zr, and its N to a Zr atom bonded to six O, across the bond between those; with the molecule's Si brought to an O atom bonded to two Zr, and its N to a Zr atom bonded to six O; with the molecule's Si brought to an O atom bonded to three Zr, and its N to a Zr atom bonded to six O, across the bond between those; with the molecule's Si brought to an O atom bonded to three Zr, and its N to a Zr atom bonded to six O; with the molecule's Si brought to an O atom bonded to four Zr, and its N to a Zr atom bonded to six O; with the molecule's Si brought to an O atom bonded to four Zr, and its N to a Zr atom bonded to six O, across the bond between those. A second learned potential made 186 further searches for saddles and relaxed 200 poses of the adsorbed gas. 3 of the lowest paths were then tried in DFT. The record gives one that runs downhill from the gas if there is one, and otherwise the lowest, preferring those without side reactions. Each saddle has a negative curvature in DFT, and was followed down on both sides. A lower path, or another reaction altogether, may exist. Any barrier between the gas and the path's start wasn't searched for in DFT."}, "known_errors": ["This sort of step missed our check against measurements. Against 2 measured activation energies of water's and methanol's sticking on Si(001), with zero-point terms added, r²SCAN+rVV10 was off by 0.45 eV on average (123% of their mean size), and too low in each. On the same structures the error was 0.27 eV (74%) in HSE06-D3(BJ), 0.33 eV (92%) in rev-vdW-DF2, 0.15 eV (40%) in RPBE. An apparent activation energy of sticking is only a rough measure of the saddle's energy from the gas. No precursor was checked. These checks, and any counts of repeated searches, are from calculations in our DFT code, another code. On our DFT code's structures for 81 cases, VASP's barriers and energies differed from that code's by a mean 0.016 eV in r²SCAN+rVV10 (1.4% of their mean size), by 0.009 eV or less in HSE06-D3(BJ) and RPBE (under 1%), and by 0.031 eV in rev-vdW-DF2 (3%). In the 38 quickest of 64 cases that were repeated whole, r²SCAN+rVV10's values differed by a median 0.013 eV (1%). But three of those searches ended with another path or site, and had values up to fourfold, or 1.5 eV, apart.", "In 97 random steps of this kind, searched with one potential, a second search with twice the tries found a path more than 0.1 eV lower, or one with no barrier, in 16, where barriers averaged 0.9 eV. Three slower ones hadn't ended, and neither search can find a mechanism that wasn't among its routes.", "In our DFT code, a finer k-mesh moved barriers and reaction energies by under 0.01 eV on average (under 1%), and by 0.17 eV at most.", "Energies are electronic ones, extrapolated to no smearing, with no zero-point, thermal or entropy terms and no spin–orbit coupling. They hold for this slab and coverage, and the slab's size wasn't varied for this case."], "doubts": ["Some of these results are doubtful; see the notes after them."], "reacting_bonds": {"site_and_mechanism": "with the molecule's Si brought to an O atom bonded to two Zr, and its N to a Zr atom bonded to six O, across the bond between those", "bonds_to_form": ["Si109–O107", "N116–Zr97"], "bonds_to_break": ["Si109–N116"], "bonds_free_to_break_or_stay": ["O107–Zr97"]}, "outcome": "One saddle was found on the path.", "values": [{"quantity": "barrier", "definition": "The energy of the saddle less that of the adsorbed complex. The path itself starts 0.35 eV above the latter, and no barrier between those two was calculated.", "eV": null}, {"quantity": "saddle's energy from the gas", "definition": "The energy of the saddle less that of the reactants apart. It's negative where the saddle lies below the gas's level.", "eV": null}, {"quantity": "reverse barrier", "definition": "The energy of the saddle less that of the path's end.", "eV": null}, {"quantity": "largest rise", "definition": "Each method's own largest rise from one state to a later one, between the reactants and the products, among the states that it calculated. In r²SCAN+rVV10 it's from the adsorbed complex to the saddle.", "eV": null}, {"quantity": "adsorption energy", "definition": "The energy of the adsorbed complex less that of the reactants apart. It's negative where the gas binds. In that state O107–Si109 formed already, though none of the step's bonds has parted. Only places near the reacting sites were searched.", "eV": {"r²SCAN+rVV10": -1.35, "HSE06-D3(BJ)": -1.57, "rev-vdW-DF2": -1.06, "RPBE": 1.02}, "agreement": "The slab's 3 methods with dispersion agree on the sign, and span 0.51 eV, or 38% of r²SCAN+rVV10's value. RPBE, without dispersion, has the opposite sign to r²SCAN+rVV10."}, {"quantity": "reaction energy", "definition": "The energy of the path's end less that of the reactants apart. It's negative where the step releases energy. The product is the minimum in which this path ends, and may not be the lowest.", "eV": {"r²SCAN+rVV10": -1.47, "HSE06-D3(BJ)": -1.67, "rev-vdW-DF2": -1.18, "RPBE": 1.01}, "agreement": "The slab's 3 methods with dispersion agree on the sign, and span 0.49 eV, or 33% of r²SCAN+rVV10's value. RPBE, without dispersion, has the opposite sign to r²SCAN+rVV10."}, {"quantity": "reaction energy to the lowest product found", "definition": "The same equation's energy, to the lowest product of a separate search over sites and conformers, which a learned potential proposed and DFT relaxed. No path to that product was calculated. This case's series take this value. Its route or site, before it relaxed: with the molecule's Si brought to an O atom bonded to two Zr, and its N to a Zr atom bonded to six O. In it Zr93 is bonded to N116, O105, O86, O96, O81, O72, O100 and C117; O107 is bonded to Si109, Zr83 and Zr97; Si109 is bonded to H112, H111, H110 and O107; N116 is bonded to C114, C117 and Zr93.", "eV": {"r²SCAN+rVV10": -1.56, "HSE06-D3(BJ)": -1.77, "rev-vdW-DF2": -1.31, "RPBE": 0.37}, "agreement": "The slab's 3 methods with dispersion agree on the sign, and span 0.46 eV, or 29% of r²SCAN+rVV10's value. RPBE, without dispersion, has the opposite sign to r²SCAN+rVV10."}], "notes": ["No rate is given, since the barrier or the vibrations that were calculated don't support one.", "HSE06-D3(BJ)'s exact exchange is on VASP's coarser grid (PRECFOCK = Fast). "], "states": {"about": "All of these are r²SCAN+rVV10's, unless a key names another method. An atom's number is its place in the cell, and a bonded neighbour is any atom within about 1.3 times the sum of the covalent radii, which at a saddle can be a mere contact. Energies count from the surface before the step, with any arriving gas far away. An imaginary wavenumber is from DFT's curvature along a direction that the optimiser's model gave, so its size is roughly a lower limit. Stiff vibrations are the harmonic ones above 1300 cm⁻¹, of the atoms around the reacting bonds alone. A slab's gap and edges are those of the whole thin slab at its k-points, surface states and underside included, so they aren't the material's own. Where a molecule has no bound empty level, its LUMO is a state of its box. The dipole is the whole cell's, and is positive where its positive end is on top. Bader's charges are from VASP's smooth valence density, in basins that critic2 found, and in tests lay up to 0.23 e from those of our DFT code (about 6% of Si's, and 10% of H's). ", "in_order": [{"state": "the surface before the step", "is": "a minimum", "lengths_Å": {"O107–Zr97": 1.98}, "bonded_neighbours_Å": {"Zr97": "O107 1.98, O73 2.00, O94 2.13, O76 2.26, O103 2.27, O100 2.28", "O107": "Zr97 1.98, Zr83 1.98"}, "bader_charges_e": {"Zr97": 2.64, "O107": -1.21}, "gap_eV": {"r²SCAN+rVV10": 4.16, "HSE06-D3(BJ)": 5.25}, "band_edges_from_the_vacuum_eV": {"r²SCAN+rVV10": {"highest_filled": -6.88, "lowest_empty": -2.72}, "HSE06-D3(BJ)": {"highest_filled": -7.57, "lowest_empty": -2.32}}, "dipole_e_Å": 0.0}, {"state": "the arriving gas", "is": "a molecule of SiC₆H₁₇N", "lengths_Å": {"Si109–N116": 1.72}, "stiff_vibrations_per_cm": [1367, 1401, 2144, 2209, 2221, 2992, 3025], "bonded_neighbours_Å": {"Si109": "H111 1.48, H112 1.48, H110 1.49, N116 1.72", "N116": "C114 1.47, C117 1.47, Si109 1.72"}, "bader_charges_e": {"Si109": 2.74, "N116": -1.56}, "homo_lumo_gap_eV": {"r²SCAN+rVV10": 4.94, "HSE06-D3(BJ)": 5.33}}, {"state": "the adsorbed complex", "is": "a minimum off the path, the lowest that was found with the gas whole, which may lie at another site", "energy_eV": -1.35, "lengths_Å": {"Si109–N116": 2.03, "Si109–O107": 1.68, "N116–Zr97": 2.47}, "stiff_vibrations_per_cm": [1348, 1399, 1607, 1916, 2132, 2971, 3069], "bonded_neighbours_Å": {"Zr97": "O73 2.10, O94 2.13, O107 2.19, O76 2.21, O103 2.22, O100 2.23, N116 2.47", "O107": "Si109 1.68, Zr83 2.08, Zr97 2.19", "Si109": "H110 1.49, H112 1.53, H111 1.59, O107 1.68, N116 2.03", "N116": "C114 1.50, C117 1.50, Si109 2.03, Zr97 2.47"}, "bader_charges_e": {"Zr97": 2.67, "O107": -1.47, "Si109": 2.82, "N116": -1.34, "sum over the atoms from the gas": 0.12}, "gap_eV": {"r²SCAN+rVV10": 3.07, "HSE06-D3(BJ)": 3.97}, "dipole_e_Å": 0.15}, {"state": "the path's start", "is": "a minimum", "energy_eV": -1.0, "lengths_Å": {"Si109–O107": 1.69, "N116–Zr97": 2.42, "Si109–N116": 1.99, "O107–Zr97": 2.25}, "other_bonds_since_the_reactants": "Zr89–Si109, Zr89–H111 and Zr91–H131 formed"}, {"state": "the saddle", "is": "a saddle", "energy_eV": -0.8, "lengths_Å": {"Si109–O107": 1.65, "N116–Zr97": 2.25, "Si109–N116": 2.65, "O107–Zr97": 2.3}, "angles_deg": {"N116–Si109–O107": 72, "Zr97–O107–Si109": 114, "Si109–N116–Zr97": 85, "O107–Zr97–N116": 71}, "stiff_vibrations_per_cm": [1351, 1435, 2032, 2106, 2271, 2956, 3043], "bonded_neighbours_Å": {"Zr97": "O94 2.04, O103 2.17, O73 2.20, O76 2.24, O107 2.30, O100 2.36, N116 2.25", "O107": "Si109 1.65, Zr83 2.13, Zr97 2.30", "Si109": "H110 1.47, H112 1.50, H111 1.51, O107 1.65", "N116": "C117 1.48, C114 1.49, Zr97 2.25"}, "bader_charges_e": {"Zr97": 2.65, "O107": -1.51, "Si109": 2.78, "N116": -1.22, "sum over the atoms from the gas": 0.18}, "gap_eV": {"r²SCAN+rVV10": 2.35, "HSE06-D3(BJ)": 3.28}, "dipole_e_Å": 0.14, "other_bonds_since_the_reactants": "Zr91–H131 formed"}, {"state": "the path's end", "is": "a minimum", "energy_eV": -1.47, "lengths_Å": {"Si109–O107": 1.64, "N116–Zr97": 2.47, "Si109–N116": 4.33, "O107–Zr97": 2.24}, "stiff_vibrations_per_cm": [1354, 1380, 2150, 2207, 2218, 3014, 3124], "bonded_neighbours_Å": {"Zr97": "O76 2.12, O73 2.13, O94 2.17, O103 2.19, O100 2.19, O107 2.24, N116 2.47", "O107": "Si109 1.64, Zr83 2.23, Zr97 2.24", "Si109": "H112 1.48, H110 1.49, H111 1.49, O107 1.64", "N116": "C117 1.48, C114 1.50, Zr90 2.43, Zr97 2.47"}, "bader_charges_e": {"Zr97": 2.67, "O107": -1.53, "Si109": 2.77, "N116": -1.25, "sum over the atoms from the gas": 0.18}, "gap_eV": {"r²SCAN+rVV10": 3.18, "HSE06-D3(BJ)": 4.15}, "dipole_e_Å": 0.3, "other_bonds_since_the_reactants": "Zr82–H127 and Zr90–N116 formed"}]}, "structures": {"about": "Positions in Å of the reacting groups and the atoms that hold them, with the vacuum along +z. The slab is periodic in its plane, so two bonded atoms may be printed a cell apart. The minima and saddles are r²SCAN+rVV10's.", "the path's start": "O73 0.38 10.02 12.41; O76 -2.38 11.05 12.71; Zr82 -3.58 12.94 13.36; Zr83 2.17 9.15 13.25; Zr89 2.70 13.16 13.42; Zr90 -3.62 9.45 13.40; Zr91 -0.50 14.42 13.62; O94 0.68 12.57 13.56; Zr97 -0.57 11.05 14.01; O100 -1.75 9.00 14.25; O103 -1.71 12.90 14.33; O107 1.30 10.16 14.87; Si109 1.87 11.22 16.06; H110 2.13 11.08 17.52; H111 2.11 12.68 15.62; H112 3.35 10.91 15.70; C113 -2.26 10.42 17.03; C114 -0.75 10.25 16.85; C115 -0.13 9.55 18.07; N116 -0.08 11.50 16.34; C117 -0.57 12.72 17.05; C118 -0.39 12.70 18.58; C119 0.07 14.01 16.54; H120 -2.53 10.97 17.93; H121 -2.71 10.96 16.18; H122 -2.73 9.44 17.08; H123 -0.63 9.51 16.06; H124 -0.10 10.16 18.97; H125 0.88 9.21 17.86; H126 -0.73 8.65 18.29; H127 -1.64 12.79 16.84; H128 0.65 12.51 18.85; H129 -1.02 11.96 19.07; H130 -0.67 13.68 18.97; H131 0.56 13.86 15.57; H132 -0.67 14.82 16.49; H133 0.89 14.35 17.17", "the saddle": "O73 0.40 10.01 12.43; O76 -2.39 11.04 12.71; Zr82 -3.59 12.95 13.34; Zr83 2.16 9.15 13.25; Zr89 2.70 13.16 13.41; Zr90 -3.61 9.44 13.40; Zr91 -0.49 14.43 13.63; O94 0.69 12.57 13.63; Zr97 -0.62 11.06 14.07; O100 -1.72 8.99 14.20; O103 -1.72 12.92 14.26; O107 1.32 10.16 14.94; Si109 2.01 11.07 16.12; H110 1.74 10.95 17.56; H111 2.10 12.53 15.72; H112 3.47 10.72 16.03; C113 -2.70 10.08 16.90; C114 -1.17 10.09 16.87; C115 -0.62 9.54 18.20; N116 -0.62 11.35 16.31; C117 -1.12 12.58 16.96; C118 -1.15 12.57 18.49; C119 -0.26 13.80 16.57; H120 -3.11 10.64 17.74; H121 -3.12 10.56 16.00; H122 -3.09 9.06 16.96; H123 -0.88 9.32 16.14; H124 -0.88 10.13 19.07; H125 0.46 9.43 18.17; H126 -1.04 8.54 18.35; H127 -2.15 12.78 16.63; H128 -0.17 12.32 18.91; H129 -1.89 11.89 18.90; H130 -1.41 13.58 18.84; H131 0.33 13.60 15.67; H132 -0.88 14.70 16.45; H133 0.49 14.03 17.33", "the path's end": "O73 0.46 10.18 12.39; O76 -2.38 11.08 12.68; Zr82 -3.56 12.98 13.33; Zr83 2.16 9.18 13.26; Zr89 2.69 13.15 13.40; Zr90 -3.53 9.50 13.57; Zr91 -0.45 14.43 13.63; O94 0.76 12.60 13.94; Zr97 -0.71 10.99 13.97; O100 -1.46 8.95 13.81; O103 -1.67 12.92 14.30; O107 1.07 10.09 14.98; Si109 1.78 10.87 16.24; H110 0.76 11.69 16.94; H111 2.85 11.80 15.78; H112 2.39 9.91 17.20; C113 -3.13 8.10 16.50; C114 -2.07 9.21 16.44; C115 -1.60 9.53 17.86; N116 -2.48 10.37 15.58; C117 -3.26 11.41 16.29; C118 -4.56 10.94 16.95; C119 -2.51 12.36 17.24; H120 -3.99 8.38 17.12; H121 -3.54 7.81 15.53; H122 -2.70 7.18 16.92; H123 -1.19 8.78 15.95; H124 -2.41 9.84 18.52; H125 -0.83 10.31 17.87; H126 -1.16 8.63 18.29; H127 -3.62 12.08 15.51; H128 -4.40 10.42 17.89; H129 -5.12 10.27 16.29; H130 -5.19 11.82 17.15; H131 -1.51 12.57 16.86; H132 -3.05 13.30 17.28; H133 -2.42 11.97 18.26"}, "notes_on_the_results": {"doubts": ["One of the potential's lowest adsorbed complexes reacted as DFT relaxed it, by this step or another, so there may be a way with no barrier, or a deeper well before the saddle."]}, "run_times": ["search for the step's paths with the learned potential PET-MAD and D3(BJ) (133 atoms): 13,288 s on 16 vCPUs (AMD EPYC).", "first guesses at the step's saddles with the learned potential PET-MAD and D3(BJ) (133 atoms): 522 s on 16 vCPUs (AMD EPYC).", "searches for saddles and their ends with a learned potential, and not DFT, 3 runs (133 atoms): 29 to 496 s each on one shared H100.", "turning groups about their bonds, with no energies: 4 s on 4 vCPUs (AMD EPYC).", "relaxations with a learned potential, and not DFT, 2 runs (133 atoms): 39 to 54 s each on one shared H100.", "checks of the proposed structures with the learned potential PET-MAD and D3(BJ), 2 runs (133 atoms): 29 to 2,337 s each on 8 vCPUs (AMD EPYC).", "r²SCAN+rVV10 relaxation in VASP, with the learned potential PET-MAD choosing the steps, 9 runs (108 to 133 atoms): 532 to 2,310 s each on 32 vCPUs (AMD EPYC, Intel Xeon).", "r²SCAN+rVV10 single point in VASP, after a rough start in RPBE, 12 runs (108 to 133 atoms): 291 to 1,245 s each on 32 vCPUs (AMD EPYC, Intel Xeon).", "r²SCAN+rVV10 relaxation of a molecule in VASP, with the learned potential PET-MAD choosing the steps (25 atoms): 618 s on 8 vCPUs (Intel Xeon).", "r²SCAN+rVV10 single point of a molecule in VASP, after a rough start in RPBE (25 atoms): 354 s on 8 vCPUs (AMD EPYC).", "r²SCAN+rVV10 search for saddles and their ends in VASP, with the learned potential PET-MAD choosing the steps, 2 runs (133 atoms): 14,765 to 23,928 s each on 32 vCPUs (AMD EPYC, Intel Xeon).", "search for the lowest product with the learned potential PET-MAD and D3(BJ) (133 atoms): 651 s on 16 vCPUs (AMD EPYC).", "rev-vdW-DF2 single point in VASP, after a rough start in RPBE, 5 runs (108 to 133 atoms): 338 to 547 s each on 16 vCPUs (AMD EPYC, Intel Xeon).", "RPBE single point in VASP, after a rough start in RPBE, 5 runs (108 to 133 atoms): 245 to 472 s each on 16 vCPUs (AMD EPYC, Intel Xeon).", "HSE06-D3(BJ) single point in VASP, after a rough start in RPBE, 5 runs (108 to 133 atoms): 1,000 to 1,932 s each on 32 vCPUs (AMD EPYC).", "rev-vdW-DF2 single point of a molecule in VASP, after a rough start in RPBE (25 atoms): 179 s on 8 vCPUs (AMD EPYC).", "RPBE single point of a molecule in VASP, after a rough start in RPBE (25 atoms): 101 s on 8 vCPUs (AMD EPYC).", "HSE06-D3(BJ) single point of a molecule in VASP, after a rough start in RPBE (25 atoms): 85 s on 8 vCPUs (AMD EPYC).", "r²SCAN+rVV10 force constants by finite differences in VASP, 4 runs (108 to 133 atoms): 5,940 to 16,709 s each on 32 vCPUs (AMD EPYC, Intel Xeon).", "r²SCAN+rVV10 force constants by finite differences in VASP (25 atoms): 5,791 s on 8 vCPUs (AMD EPYC)."]}